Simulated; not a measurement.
{"formula": "CH3KO4S", "space_group": "P2_1/c", "property": "lattice thermal conductivity", "of": {"temperature_K": 300}, "method": {"name": "the phonons' Boltzmann equation with three-phonon, four-phonon and isotope scattering, and wave-like tunnelling between branches, on forces from r²SCAN+rVV10", "program": "The DFT code, phono3py 4.13 and FourPhonon 1.3, with our own scripts for the force constants", "known_error": "In our tests near 300 K, some in PBEsol, crystals that were too anharmonic for this method or had imaginary modes came out at 0.3 to 4 times the measured value."}, "notes": ["An element's sites are numbered in the order in which the structure lists them.", "Wavevectors q are in the reciprocal axes of the conventional cell.", "The remaining notes are on the crystal's structure and ground state.", "The gap in r²SCAN+rVV10 is typically 20 to 30% too narrow, by our tests."], "caution": "Some of these results are doubtful; see the notes after them.", "structure": {"cell": {"a": 9.024, "b": 6.864, "c": 7.281, "beta": 92.8}, "sites": [["K", "4e", 0.1349, 0.0899, 0.1657], ["H", "4e", 0.4233, 0.5466, 0.3843], ["H", "4e", 0.4738, 0.1131, 0.3108], ["H", "4e", 0.5009, 0.2148, 0.6306], ["C", "4e", 0.4504, 0.6644, 0.2911], ["O", "4e", 0.0795, 0.6939, 0.0519], ["O", "4e", 0.1579, 0.0315, 0.7966], ["O", "4e", 0.2722, 0.0518, 0.5049], ["O", "4e", 0.3165, 0.7379, 0.2001], ["S", "4e", 0.1982, 0.5744, 0.1325]], "relaxed_in": "r²SCAN+rVV10", "starting_structure": "a measured one from the Crystallography Open Database"}, "values": {"conductivity_W_per_m_K": null}, "ground_state": {"method": "r²SCAN+rVV10", "program": "dft", "energy_above_hull_meV_per_atom": 143, "magnetic_order": "none"}, "notes_on_the_results": {"notes": ["The conductivity isn't settled, since the calculation gives its phonons a mean width of 55.9% of their frequencies, counting none as over 100%, which is too wide for the method, whose limit is 8%. That width may be the method's error, since the crystal has stiff bonds, with phonons up to 3159 cm⁻¹, and where such bonds swing, as in a molecular ion, this method can overstate four-phonon scattering. Without four-phonon scattering, whose calculated rates are unsure once they are so high, the mean width would be 6.9%. The fitted force constants give no imaginary phonon.", "Much of the heat would pass by tunnelling between modes, which this method overestimates in a crystal of weakly bound layers, chains or molecules. The solution itself came to 1.98 W/(m K), as a mean over directions. That and the figures below may be far off, and count as no values. In our tests, crystals that were too anharmonic mostly came out at 0.4 to 0.9 times their measured conductivities, but CuI at 4 times. The force constants were fitted to the forces in 70 randomly displaced supercells, with Born charges found by perturbation theory with r²SCAN.", "By direction, the solution came to 1.57 W/(m K) along a, 2.18 along b and 2.24 along c, and its principal values are 1.15, 2.18 and 2.60. The lowest lies 30° from the normal to b and c. The lowest isn't settled, since much of it is tunnelling between modes, which this method overestimates across weakly bound layers or chains.", "The heat capacity is 1.94 MJ/(m³ K). In displacements as large as classical thermal motion's, the cubic forces are 14% of the harmonic ones. The strongest bonds set that figure, which says little of a loosely held atom. Over all the modes, most of which carry little heat, the phonons' widths are on average 55.9% of their frequencies, and would be 6.9% without four-phonon scattering. Four-phonon collisions make 55% of the scattering of those that carry the heat.", "Half of the heat is carried by phonons below 32 cm⁻¹, and nine tenths below 121, in a spectrum that reaches 3159 and whose widest gap runs from 1502 to 3030. Half is carried by free paths of over 3.5 nm, in modes that hold 0.40% of the heat capacity. Half is carried by phonons that are faster than 2.0 km/s, and half by those that live longer than 1.4 ps. These medians follow whichever modes still carry the heat, so more scattering can raise them.", "By frequency, in steps of 100 cm⁻¹ from zero, the shares of the heat are 88, 5, 0, 0, 1 and 1%, with 5% above 600. By branch, counted from the lowest at each wavevector, the first 6 carry 33, 20, 26, 2, 1 and 0%, and the other 114 together 18%.", "These are the 8 modes with the largest shares of the heat on this mesh of 125 wavevectors, each with its number of equivalent wavevectors, its frequency, speed and lifetime, and their joint share: branch 3 at q = (1/5, 0, 0), ×2, 27 cm⁻¹, 3.5 km/s, 4.7 ps, 11.3%; branch 1 at q = (1/5, 0, 0), ×2, 14 cm⁻¹, 2.0 km/s, 8.4 ps, 6.8%; branch 3 at q = (0, 0, 1/5), ×2, 41 cm⁻¹, 4.2 km/s, 0.95 ps, 4.7%; branch 1 at q = (0, 0, 1/5), ×2, 20 cm⁻¹, 2.2 km/s, 3.4 ps, 4.6%; branch 2 at q = (1/5, 0, 0), ×2, 17 cm⁻¹, 2.6 km/s, 2.3 ps, 3.3%; branch 2 at q = (0, 0, 1/5), ×2, 22 cm⁻¹, 2.2 km/s, 2.3 ps, 3.0%; branch 1 at q = (1/5, 1/5, −1/5), ×4, 32 cm⁻¹, 1.9 km/s, 1.8 ps, 2.8%; branch 1 at q = (0, 1/5, 1/5), ×4, 27 cm⁻¹, 2.0 km/s, 1.4 ps, 2.7%. The modes nearest Γ also stand for the longer waves that the mesh misses, so their shares, and those of the lowest frequencies, depend on the mesh. The four-phonon rates are sampled at random, so the lifetime and share of a mode that is scattered mostly that way can be far off.", "It would be 14% higher without four-phonon scattering, the same with one isotope of each element, and the same by relaxation times. Tunnelling between modes gives 95% of it, or 1.9 W/(m K), which is left out of the shares of the heat above. In grains of 100 nm, whose walls scatter every phonon, it is 1.97 W/(m K), or 99% as much. That includes 1.9 W/(m K) of tunnelling, which was calculated again with the walls' scattering added to the modes' widths. Of the heat in those grains, tunnelling aside, half is carried below 32 cm⁻¹ and nine tenths below 127, and the lowest three branches carry 78%. Tunnelling isn't calculated again for the mean values without four-phonon scattering and with one isotope of each element, but is held at 1.9 W/(m K).", "By the fitted force constants, the lowest optical mode at Γ is 54 cm⁻¹, with 45% of its kinetic energy on O (15% on O2 and 11% on O4), 24% on C, 12% on K and 11% on S; and the lowest mode of the waves that double the cell, at q = (1/2, 0, 0), is 31 cm⁻¹, moving the atoms mostly along b, with 43% of its kinetic energy on O (16% on O1 and 13% on O2), 35% on K and 21% on S. Under 40 cm⁻¹ the fit can be off by tens of cm⁻¹, and can hide a weak instability. A mode can be low because its atoms are heavy, so these shares needn't show which atom is held most loosely.", "At 300 K its phonons are strongly damped. Heat then also shifts their frequencies, which is left out, and can change the value by a third or more. The widths and the four-phonon share may be too high, and the conductivity too low, since the crystal has stiff bonds, with phonons up to 3159 cm⁻¹, and where such bonds swing, as in a molecular ion, this method can overstate four-phonon scattering. Hydrogen's zero-point motion is large, and its effect on the force constants is left out. In our test, r²SCAN gave LiH 1.5 times its measured conductivity, and NaH 3 times a pressed pellet's.", "A separate calculation of its harmonic spectrum, by frozen waves, found no imaginary mode at its own wavevectors."]}, "run_times": {"this_property": ["Drawing of randomly displaced supercells: 5 s on 4 vCPUs (Intel Xeon).", "r²SCAN+rVV10 single point, 74 runs: from 5 s (120 atoms, 4 k-points) to 58 s (200 atoms, 4 k-points) on 16 vCPUs, summing to 20 min.", "r²SCAN DFPT permittivity and Born charges with their ground state (40 atoms, 24 k-points, further k-points of its own for the field's response): 11 s on 16 vCPUs (AMD EPYC).", "phono3py and FourPhonon, phonon Boltzmann transport with three-phonon scattering and randomly sampled four-phonon processes, after a fit of force constants to given forces (40 atoms, 125 three-phonon q-points): 11 min on 16 vCPUs (Intel Xeon).", "Together these used 8.2 vCPU-hours."]}}